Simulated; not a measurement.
{"material": "amorphous La₀.₇Mg₀.₃O₁.₃₅ on GaN", "family": "amorphous insulators on GaN and silicon carbide", "design": {"channel": "GaN", "host": "La", "guest": "Mg", "share": 0.3, "nitrogen": 0}, "what": "one periodic stack of amorphous La₀.₇Mg₀.₃O₁.₃₅ and GaN(0001), with two interfaces", "formula": "Ga120La30Mg13H18N120O67", "method": "Quenched from the melt with the learned potential PET-MAD, and partly relaxed in r²SCAN with the channel's inner planes held. The barriers use this stack's line-up, HSE06 edges for the channel, and dielectric-dependent PBE0 edges for the vibrating glass. The channel is two mirrored halves, whose backs are capped with hydrogen and face each other across a gap.", "check_against_measurements": {"summary": "Barriers for holes were compared with 18 photoemission values from three groups, mostly of simple oxides on GaN. A change of insulator within one group's values was 0.63 eV off, against 1.03 eV for predicting no change, but among the metal oxides alone it was hardly better than predicting no change. Barriers for electrons failed the same check (1.6 eV off, no better than no change), and oxynitrides, the interface's own dipole and the other properties are unchecked.", "properties": {"barrier for holes": {"bar": "missed, with an error in a change of 0.63 eV, where 0.5 was allowed and predicting no change gives 1.03", "least_change_taken_as_resolved": "0.65 eV"}}, "failed": {"barrier for electrons": "an error in a change of 1.63 eV, against a bar of 0.50 and 1.60 for predicting no change"}}, "known_limit": "Against 12 measured cases on GaN and SiC, ten of this method's conduction edges were within about 0.8 eV, as often high as low. MgO's was about 3 eV too low, and that of an oxide of Al and Ti 1.5 eV too high. So a change in the barrier for electrons between insulators was no better than predicting none.", "caveats": ["By our own rule, a cell is partly crystallised if its cations' strongest Bragg peak is over half a perfect crystal's. Glassy ones have 0.15 to 0.4 of it, and some lie between.", "The hybrid's gaps of these glasses can miss those of real films by about 2 eV either way. Silica's is 9.9 eV against a measured 8.9 (Afanas'ev and Stesmans, 2000), and MgO's barriers on GaN are 2.3 eV for holes and 0.1 for electrons, against a measured 1.2 and 2.8 (Supardan and colleagues, 2019)."], "against_photoemission": "This very pair wasn't compared. In the check's La₂O₃ on GaN, the barrier for holes is 0.97 eV below one group's measured value. This design may miss by another amount.", "quench_ps": 13.8, "partly_crystallised": false, "strongest_bragg_peak_of_the_cations": 0.26, "barriers_ev": {"electrons": 1.175, "holes": 0.859}, "r2scan_gap_at_one_k_point_ev": 2.272, "largest_force_left_ev_angstrom": 0.123, "structure_from_learned_potential": {"lattice_angstrom": [[9.567, 5.524, 0.0], [-9.567, 5.524, 0.0], [0.0, 0.0, 47.722]], "sites_fractional": [["Ga", 0.0019, 0.4969, 0.5891], ["Ga", 0.1652, 0.8276, 0.574], ["Ga", 0.999, 0.0011, 0.5884], ["Ga", 0.1632, 0.3302, 0.5887], ["Ga", 0.3327, 0.6606, 0.5864], ["Ga", 0.3346, 0.1671, 0.5879], ["Ga", 0.5023, 0.5001, 0.5922], ["Ga", 0.6665, 0.832, 0.5913], ["Ga", 0.4938, 0.9924, 0.588], ["Ga", 0.6677, 0.3361, 0.5875], ["Ga", 0.8401, 0.6675, 0.5877], ["Ga", 0.8253, 0.1661, 0.5886], ["N", 0.166, 0.6607, 0.5727], ["N", 0.3322, 0.9993, 0.5734], ["N", 0.1661, 0.1645, 0.5747], ["N", 0.3335, 0.4938, 0.5748], ["N", 0.5017, 0.8306, 0.5747], ["N", 0.4994, 0.3337, 0.575], ["N", 0.6692, 0.6664, 0.5766], ["N", 0.8309, 0.9992, 0.5759], ["N", 0.6583, 0.1627, 0.5745], ["N", 0.8377, 0.5006, 0.5743], ["N", 0.0012, 0.8369, 0.5726], ["N", 0.9965, 0.3291, 0.5748], ["Ga", 0.1664, 0.6611, 0.5315], ["Ga", 0.3378, 0.0047, 0.5319], ["Ga", 0.1665, 0.1666, 0.5339], ["Ga", 0.334, 0.4978, 0.5341], ["Ga", 0.5013, 0.8333, 0.5339], ["Ga", 0.5004, 0.3348, 0.5341], ["Ga", 0.6655, 0.6662, 0.5349], ["Ga", 0.8321, 0.9997, 0.5344], ["Ga", 0.6662, 0.1667, 0.5337], ["Ga", 0.8341, 0.5, 0.5336], ["Ga", 0.9958, 0.834, 0.5316], ["Ga", 0.9996, 0.3322, 0.534], ["N", 0.0, 0.5, 0.5201], ["N", 0.1667, 0.8333, 0.5201], ["N", 0.0, 0.0, 0.5201], ["N", 0.1667, 0.3333, 0.5201], ["N", 0.3333, 0.6667, 0.5201], ["N", 0.3333, 0.1667, 0.5201], ["N", 0.5, 0.5, 0.5201], ["N", 0.6667, 0.8333, 0.5201], ["N", 0.5, 0.0, 0.5201], ["N", 0.6667, 0.3333, 0.5201], ["N", 0.8333, 0.6667, 0.5201], ["N", 0.8333, 0.1667, 0.5201], ["Ga", 0.0, 0.5, 0.4791], ["Ga", 0.1667, 0.8333, 0.4791], ["Ga", 0.0, 0.0, 0.4791], ["Ga", 0.1667, 0.3333, 0.4791], ["Ga", 0.3333, 0.6667, 0.4791], ["Ga", 0.3333, 0.1667, 0.4791], ["Ga", 0.5, 0.5, 0.4791], ["Ga", 0.6667, 0.8333, 0.4791], ["Ga", 0.5, 0.0, 0.4791], ["Ga", 0.6667, 0.3333, 0.4791], ["Ga", 0.8333, 0.6667, 0.4791], ["Ga", 0.8333, 0.1667, 0.4791], ["N", 0.1667, 0.6667, 0.4657], ["N", 0.3333, 1.0, 0.4657], ["N", 0.1667, 0.1667, 0.4657], ["N", 0.3333, 0.5, 0.4657], ["N", 0.5, 0.8333, 0.4657], ["N", 0.5, 0.3333, 0.4657], ["N", 0.6667, 0.6667, 0.4657], ["N", 0.8333, 1.0, 0.4657], ["N", 0.6667, 0.1667, 0.4657], ["N", 0.8333, 0.5, 0.4657], ["N", 0.0, 0.8333, 0.4657], ["N", 1.0, 0.3333, 0.4657], ["Ga", 0.1667, 0.6667, 0.4247], ["Ga", 0.3333, 1.0, 0.4247], ["Ga", 0.1667, 0.1667, 0.4247], ["Ga", 0.3333, 0.5, 0.4247], ["Ga", 0.5, 0.8333, 0.4247], ["Ga", 0.5, 0.3333, 0.4247], ["Ga", 0.6667, 0.6667, 0.4247], ["Ga", 0.8333, 1.0, 0.4247], ["Ga", 0.6667, 0.1667, 0.4247], ["Ga", 0.8333, 0.5, 0.4247], ["Ga", 0.0, 0.8333, 0.4247], ["Ga", 1.0, 0.3333, 0.4247], ["N", 0.0, 0.5, 0.4113], ["N", 0.1667, 0.8333, 0.4113], ["N", 0.0, 0.0, 0.4113], ["N", 0.1667, 0.3333, 0.4113], ["N", 0.3333, 0.6667, 0.4113], ["N", 0.3333, 0.1667, 0.4113], ["N", 0.5, 0.5, 0.4113], ["N", 0.6667, 0.8333, 0.4113], ["N", 0.5, 0.0, 0.4113], ["N", 0.6667, 0.3333, 0.4113], ["N", 0.8333, 0.6667, 0.4113], ["N", 0.8333, 0.1667, 0.4113], ["Ga", 0.0, 0.5, 0.3702], ["Ga", 0.1667, 0.8333, 0.3702], ["Ga", 0.0, 0.0, 0.3702], ["Ga", 0.1667, 0.3333, 0.3702], ["Ga", 0.3333, 0.6667, 0.3702], ["Ga", 0.3333, 0.1667, 0.3702], ["Ga", 0.5, 0.5, 0.3702], ["Ga", 0.6667, 0.8333, 0.3702], ["Ga", 0.5, 0.0, 0.3702], ["Ga", 0.6667, 0.3333, 0.3702], ["Ga", 0.8333, 0.6667, 0.3702], ["Ga", 0.8333, 0.1667, 0.3702], ["N", 0.1667, 0.6667, 0.3568], ["N", 0.3333, 1.0, 0.3568], ["N", 0.1667, 0.1667, 0.3568], ["N", 0.3333, 0.5, 0.3568], ["N", 0.5, 0.8333, 0.3568], ["N", 0.5, 0.3333, 0.3568], ["N", 0.6667, 0.6667, 0.3568], ["N", 0.8333, 1.0, 0.3568], ["N", 0.6667, 0.1667, 0.3568], ["N", 0.8333, 0.5, 0.3568], ["N", 0.0, 0.8333, 0.3568], ["N", 1.0, 0.3333, 0.3568], ["H", 0.3333, 1.0, 0.3355], ["H", 0.1667, 0.1667, 0.3355], ["H", 0.3333, 0.5, 0.3355], ["H", 0.5, 0.8333, 0.3355], ["H", 0.6667, 0.6667, 0.3355], ["H", 0.6667, 0.1667, 0.3355], ["H", 0.8333, 0.5, 0.3355], ["H", 0.0, 0.8333, 0.3355], ["H", 1.0, 0.3333, 0.3355], ["Ga", 0.0037, 0.5027, 0.997], ["Ga", 0.1694, 0.8297, 0.9982], ["Ga", 0.0032, 0.001, 0.9989], ["Ga", 0.1695, 0.335, 0.0075], ["Ga", 0.3419, 0.6686, 0.9975], ["Ga", 0.3341, 0.1685, 0.0031], ["Ga", 0.5019, 0.4942, 0.9998], ["Ga", 0.6678, 0.8354, 0.9986], ["Ga", 0.501, 0.0097, 0.9972], ["Ga", 0.6764, 0.3409, 0.0031], ["Ga", 0.8345, 0.6652, 0.0077], ["Ga", 0.8358, 0.1669, 0.9979], ["N", 0.1721, 0.6649, 0.0118], ["N", 0.3318, 0.9978, 0.0134], ["N", 0.1639, 0.1657, 0.015], ["N", 0.3383, 0.5016, 0.0136], ["N", 0.5028, 0.839, 0.0118], ["N", 0.5035, 0.3329, 0.0154], ["N", 0.6665, 0.667, 0.013], ["N", 0.8364, 0.9997, 0.0125], ["N", 0.672, 0.1699, 0.0133], ["N", 0.8464, 0.5059, 0.016], ["N", 0.0037, 0.8341, 0.0131], ["N", 0.0012, 0.3356, 0.0123], ["Ga", 0.1674, 0.6662, 0.0532], ["Ga", 0.3339, 0.9988, 0.0541], ["Ga", 0.166, 0.165, 0.0558], ["Ga", 0.3356, 0.5025, 0.0551], ["Ga", 0.5001, 0.8348, 0.0532], ["Ga", 0.5005, 0.3335, 0.0554], ["Ga", 0.665, 0.6672, 0.0549], ["Ga", 0.8336, 0.0001, 0.0536], ["Ga", 0.6667, 0.1656, 0.0541], ["Ga", 0.8353, 0.4994, 0.0562], ["Ga", 0.003, 0.8355, 0.0549], ["Ga", 0.9976, 0.3335, 0.0545], ["N", 0.0, 0.5, 0.0678], ["N", 0.1667, 0.8333, 0.0678], ["N", 0.0, 0.0, 0.0678], ["N", 0.1667, 0.3333, 0.0678], ["N", 0.3333, 0.6667, 0.0678], ["N", 0.3333, 0.1667, 0.0678], ["N", 0.5, 0.5, 0.0678], ["N", 0.6667, 0.8333, 0.0678], ["N", 0.5, 0.0, 0.0678], ["N", 0.6667, 0.3333, 0.0678], ["N", 0.8333, 0.6667, 0.0678], ["N", 0.8333, 0.1667, 0.0678], ["Ga", 0.0, 0.5, 0.1088], ["Ga", 0.1667, 0.8333, 0.1088], ["Ga", 0.0, 0.0, 0.1088], ["Ga", 0.1667, 0.3333, 0.1088], ["Ga", 0.3333, 0.6667, 0.1088], ["Ga", 0.3333, 0.1667, 0.1088], ["Ga", 0.5, 0.5, 0.1088], ["Ga", 0.6667, 0.8333, 0.1088], ["Ga", 0.5, 0.0, 0.1088], ["Ga", 0.6667, 0.3333, 0.1088], ["Ga", 0.8333, 0.6667, 0.1088], ["Ga", 0.8333, 0.1667, 0.1088], ["N", 0.1667, 0.6667, 0.1223], ["N", 0.3333, 1.0, 0.1223], ["N", 0.1667, 0.1667, 0.1223], ["N", 0.3333, 0.5, 0.1223], ["N", 0.5, 0.8333, 0.1223], ["N", 0.5, 0.3333, 0.1223], ["N", 0.6667, 0.6667, 0.1223], ["N", 0.8333, 1.0, 0.1223], ["N", 0.6667, 0.1667, 0.1223], ["N", 0.8333, 0.5, 0.1223], ["N", 0.0, 0.8333, 0.1223], ["N", 1.0, 0.3333, 0.1223], ["Ga", 0.1667, 0.6667, 0.1633], ["Ga", 0.3333, 1.0, 0.1633], ["Ga", 0.1667, 0.1667, 0.1633], ["Ga", 0.3333, 0.5, 0.1633], ["Ga", 0.5, 0.8333, 0.1633], ["Ga", 0.5, 0.3333, 0.1633], ["Ga", 0.6667, 0.6667, 0.1633], ["Ga", 0.8333, 1.0, 0.1633], ["Ga", 0.6667, 0.1667, 0.1633], ["Ga", 0.8333, 0.5, 0.1633], ["Ga", 0.0, 0.8333, 0.1633], ["Ga", 1.0, 0.3333, 0.1633], ["N", 0.0, 0.5, 0.1767], ["N", 0.1667, 0.8333, 0.1767], ["N", 0.0, 0.0, 0.1767], ["N", 0.1667, 0.3333, 0.1767], ["N", 0.3333, 0.6667, 0.1767], ["N", 0.3333, 0.1667, 0.1767], ["N", 0.5, 0.5, 0.1767], ["N", 0.6667, 0.8333, 0.1767], ["N", 0.5, 0.0, 0.1767], ["N", 0.6667, 0.3333, 0.1767], ["N", 0.8333, 0.6667, 0.1767], ["N", 0.8333, 0.1667, 0.1767], ["Ga", 0.0, 0.5, 0.2177], ["Ga", 0.1667, 0.8333, 0.2177], ["Ga", 0.0, 0.0, 0.2177], ["Ga", 0.1667, 0.3333, 0.2177], ["Ga", 0.3333, 0.6667, 0.2177], ["Ga", 0.3333, 0.1667, 0.2177], ["Ga", 0.5, 0.5, 0.2177], ["Ga", 0.6667, 0.8333, 0.2177], ["Ga", 0.5, 0.0, 0.2177], ["Ga", 0.6667, 0.3333, 0.2177], ["Ga", 0.8333, 0.6667, 0.2177], ["Ga", 0.8333, 0.1667, 0.2177], ["N", 0.1667, 0.6667, 0.2311], ["N", 0.3333, 1.0, 0.2311], ["N", 0.1667, 0.1667, 0.2311], ["N", 0.3333, 0.5, 0.2311], ["N", 0.5, 0.8333, 0.2311], ["N", 0.5, 0.3333, 0.2311], ["N", 0.6667, 0.6667, 0.2311], ["N", 0.8333, 1.0, 0.2311], ["N", 0.6667, 0.1667, 0.2311], ["N", 0.8333, 0.5, 0.2311], ["N", 0.0, 0.8333, 0.2311], ["N", 1.0, 0.3333, 0.2311], ["H", 0.3333, 1.0, 0.2525], ["H", 0.1667, 0.1667, 0.2525], ["H", 0.3333, 0.5, 0.2525], ["H", 0.5, 0.8333, 0.2525], ["H", 0.6667, 0.6667, 0.2525], ["H", 0.6667, 0.1667, 0.2525], ["H", 0.8333, 0.5, 0.2525], ["H", 0.0, 0.8333, 0.2525], ["H", 1.0, 0.3333, 0.2525], ["Mg", 0.3717, 0.9603, 0.82], ["La", 0.6409, 0.8889, 0.7013], ["O", 0.8998, 0.7032, 0.6243], ["O", 0.6142, 0.2973, 0.8575], ["O", 0.7416, 0.0262, 0.9089], ["O", 0.4129, 0.5231, 0.7864], ["O", 0.3339, 0.8378, 0.8948], ["O", 0.4925, 0.4835, 0.6303], ["Mg", 0.2014, 0.7454, 0.6986], ["O", 0.2285, 0.2282, 0.7795], ["O", 0.6343, 0.6865, 0.721], ["La", 0.78, 0.5294, 0.8781], ["O", 0.8482, 0.9251, 0.682], ["La", 0.2316, 0.9549, 0.7578], ["O", 0.2722, 0.3479, 0.8501], ["O", 0.462, 0.4087, 0.9047], ["La", 0.2365, 0.1565, 0.8237], ["O", 0.8978, 0.7666, 0.8554], ["O", 0.9038, 0.5116, 0.8376], ["Mg", 0.6536, 0.004, 0.946], ["O", 0.0185, 0.6206, 0.894], ["Mg", 0.2069, 0.0077, 0.9475], ["La", 0.8403, 0.9476, 0.8547], ["Mg", 0.5944, 0.914, 0.8161], ["O", 0.3457, 0.6719, 0.8403], ["O", 0.0467, 0.5434, 0.6899], ["O", 0.7861, 0.661, 0.9237], ["La", 0.1663, 0.9064, 0.6359], ["O", 0.4315, 0.1284, 0.7952], ["O", 0.6526, 0.3472, 0.6856], ["La", 0.4898, 0.0978, 0.8839], ["O", 0.2898, 0.0775, 0.9101], ["O", 0.0851, 0.0292, 0.7335], ["O", 0.7048, 0.4115, 0.9682], ["O", 0.1498, 0.423, 0.9052], ["O", 0.0015, 0.0141, 0.8185], ["O", 0.7563, 0.0873, 0.8014], ["O", 0.0199, 0.0188, 0.8891], ["Mg", 0.8426, 0.5283, 0.9413], ["Mg", 0.2034, 0.3994, 0.7819], ["La", 0.7649, 0.2735, 0.8287], ["O", 0.4403, 0.8626, 0.7904], ["O", 0.7949, 0.1645, 0.6266], ["Mg", 0.8169, 0.8021, 0.6465], ["O", 0.8375, 0.1561, 0.9599], ["La", 0.633, 0.712, 0.7692], ["O", 0.8801, 0.8129, 0.7681], ["O", 0.7164, 0.9526, 0.7473], ["O", 0.1222, 0.8466, 0.6779], ["O", 0.4953, 0.4781, 0.9622], ["La", 0.5946, 0.065, 0.7633], ["La", 0.2304, 0.2656, 0.8961], ["O", 0.3562, 0.6526, 0.9594], ["La", 0.6091, 0.1638, 0.6522], ["La", 0.5201, 0.6221, 0.9279], ["O", 0.1773, 0.8159, 0.805], ["La", 0.1052, 0.4885, 0.8543], ["O", 0.1285, 0.4877, 0.8058], ["Mg", 0.3254, 0.3119, 0.6404], ["O", 0.7921, 0.6594, 0.6761], ["O", 0.9944, 0.5054, 0.9583], ["La", 0.9386, 0.1312, 0.6553], ["O", 0.536, 0.9826, 0.8475], ["O", 0.6851, 0.3538, 0.6255], ["La", 0.5106, 0.3543, 0.7754], ["O", 0.3243, 0.6535, 0.6239], ["Mg", 0.2663, 0.6887, 0.8028], ["O", 0.3195, 0.3712, 0.6785], ["Mg", 0.4518, 0.8023, 0.8702], ["O", 0.0531, 0.3, 0.7508], ["O", 0.0291, 0.5071, 0.6269], ["O", 0.7482, 0.3641, 0.9132], ["Mg", 0.5542, 0.2444, 0.7187], ["O", 0.0483, 0.2907, 0.6909], ["La", 0.8662, 0.5214, 0.6545], ["O", 0.4323, 0.0467, 0.7298], ["O", 0.7441, 0.1325, 0.6891], ["O", 0.6686, 0.7932, 0.8196], ["O", 0.3238, 0.1448, 0.627], ["O", 0.3891, 0.7633, 0.6808], ["La", 0.8973, 0.2757, 0.9157], ["O", 0.1668, 0.8248, 0.9595], ["La", 0.9411, 0.0574, 0.7731], ["La", 0.8602, 0.9036, 0.9284], ["O", 0.1546, 0.3096, 0.6273], ["O", 0.4566, 0.3469, 0.7285], ["O", 0.9966, 0.9791, 0.6274], ["O", 0.6619, 0.8318, 0.6309], ["O", 0.119, 0.7659, 0.7336], ["La", 0.5596, 0.5036, 0.6866], ["O", 0.9068, 0.2638, 0.8625], ["O", 0.2999, 0.0239, 0.8519], ["O", 0.6751, 0.5452, 0.7997], ["O", 0.3199, 0.1794, 0.9658], ["O", 0.566, 0.7156, 0.879], ["La", 0.1956, 0.6627, 0.9306], ["O", 0.0272, 0.9954, 0.9608], ["O", 0.6867, 0.2968, 0.7509], ["O", 0.668, 0.8383, 0.9596], ["La", 0.922, 0.7046, 0.8089], ["La", 0.2082, 0.2598, 0.7204], ["La", 0.489, 0.5722, 0.8379], ["O", 0.5154, 0.0474, 0.9593], ["La", 0.5174, 0.2919, 0.9409], ["O", 0.452, 0.9624, 0.6262], ["La", 0.2008, 0.5052, 0.6589], ["La", 0.9142, 0.3427, 0.718], ["Mg", 0.4729, 0.8074, 0.6413], ["La", 0.9321, 0.8056, 0.7132], ["La", 0.1245, 0.8656, 0.8809]]}, "structure_after_r2scan": {"lattice_angstrom": [[9.567, 5.524, 0.0], [-9.567, 5.524, 0.0], [0.0, 0.0, 47.722]], "sites_fractional": [["Ga", 0.9989, 0.4974, 0.5895], ["Ga", 0.1641, 0.8288, 0.5745], ["Ga", 0.9965, 0.0019, 0.5886], ["Ga", 0.1602, 0.3304, 0.5888], ["Ga", 0.3304, 0.6599, 0.5868], ["Ga", 0.3331, 0.1675, 0.5882], ["Ga", 0.4993, 0.4994, 0.5922], ["Ga", 0.6633, 0.8317, 0.5912], ["Ga", 0.492, 0.9925, 0.5881], ["Ga", 0.6662, 0.3365, 0.5874], ["Ga", 0.8371, 0.6677, 0.5878], ["Ga", 0.8221, 0.1659, 0.5888], ["N", 0.164, 0.6613, 0.5729], ["N", 0.3311, 0.0002, 0.5733], ["N", 0.1645, 0.165, 0.5748], ["N", 0.331, 0.4937, 0.5747], ["N", 0.4988, 0.8302, 0.5747], ["N", 0.4977, 0.3338, 0.5749], ["N", 0.6666, 0.6663, 0.5765], ["N", 0.8287, 0.9994, 0.5758], ["N", 0.6561, 0.1629, 0.5743], ["N", 0.836, 0.5015, 0.5742], ["N", 0.9995, 0.8373, 0.5728], ["N", 0.9937, 0.3297, 0.575], ["Ga", 0.1663, 0.6612, 0.532], ["Ga", 0.3376, 0.0047, 0.5322], ["Ga", 0.1664, 0.1669, 0.5341], ["Ga", 0.3337, 0.4978, 0.5343], ["Ga", 0.501, 0.8332, 0.534], ["Ga", 0.5001, 0.3347, 0.5343], ["Ga", 0.6651, 0.6661, 0.535], ["Ga", 0.8317, 0.9998, 0.5346], ["Ga", 0.6659, 0.1667, 0.5338], ["Ga", 0.834, 0.5001, 0.5338], ["Ga", 0.9956, 0.8341, 0.532], ["Ga", 0.9992, 0.3323, 0.5342], ["N", 0.0, 0.5, 0.5201], ["N", 0.1667, 0.8333, 0.5201], ["N", 0.0, 0.0, 0.5201], ["N", 0.1667, 0.3333, 0.5201], ["N", 0.3333, 0.6667, 0.5201], ["N", 0.3333, 0.1667, 0.5201], ["N", 0.5, 0.5, 0.5201], ["N", 0.6667, 0.8333, 0.5201], ["N", 0.5, 0.0, 0.5201], ["N", 0.6667, 0.3333, 0.5201], ["N", 0.8333, 0.6667, 0.5201], ["N", 0.8333, 0.1667, 0.5201], ["Ga", 0.0, 0.5, 0.4791], ["Ga", 0.1667, 0.8333, 0.4791], ["Ga", 0.0, 0.0, 0.4791], ["Ga", 0.1667, 0.3333, 0.4791], ["Ga", 0.3333, 0.6667, 0.4791], ["Ga", 0.3333, 0.1667, 0.4791], ["Ga", 0.5, 0.5, 0.4791], ["Ga", 0.6667, 0.8333, 0.4791], ["Ga", 0.5, 0.0, 0.4791], ["Ga", 0.6667, 0.3333, 0.4791], ["Ga", 0.8333, 0.6667, 0.4791], ["Ga", 0.8333, 0.1667, 0.4791], ["N", 0.1667, 0.6667, 0.4657], ["N", 0.3333, 1.0, 0.4657], ["N", 0.1667, 0.1667, 0.4657], ["N", 0.3333, 0.5, 0.4657], ["N", 0.5, 0.8333, 0.4657], ["N", 0.5, 0.3333, 0.4657], ["N", 0.6667, 0.6667, 0.4657], ["N", 0.8333, 1.0, 0.4657], ["N", 0.6667, 0.1667, 0.4657], ["N", 0.8333, 0.5, 0.4657], ["N", 0.0, 0.8333, 0.4657], ["N", 1.0, 0.3333, 0.4657], ["Ga", 0.1667, 0.6667, 0.4247], ["Ga", 0.3333, 1.0, 0.4247], ["Ga", 0.1667, 0.1667, 0.4247], ["Ga", 0.3333, 0.5, 0.4247], ["Ga", 0.5, 0.8333, 0.4247], ["Ga", 0.5, 0.3333, 0.4247], ["Ga", 0.6667, 0.6667, 0.4247], ["Ga", 0.8333, 1.0, 0.4247], ["Ga", 0.6667, 0.1667, 0.4247], ["Ga", 0.8333, 0.5, 0.4247], ["Ga", 0.0, 0.8333, 0.4247], ["Ga", 1.0, 0.3333, 0.4247], ["N", 0.0, 0.5, 0.4113], ["N", 0.1667, 0.8333, 0.4113], ["N", 0.0, 0.0, 0.4113], ["N", 0.1667, 0.3333, 0.4113], ["N", 0.3333, 0.6667, 0.4113], ["N", 0.3333, 0.1667, 0.4113], ["N", 0.5, 0.5, 0.4113], ["N", 0.6667, 0.8333, 0.4113], ["N", 0.5, 0.0, 0.4113], ["N", 0.6667, 0.3333, 0.4113], ["N", 0.8333, 0.6667, 0.4113], ["N", 0.8333, 0.1667, 0.4113], ["Ga", 0.0, 0.5, 0.3702], ["Ga", 0.1667, 0.8333, 0.3702], ["Ga", 0.0, 0.0, 0.3702], ["Ga", 0.1667, 0.3333, 0.3702], ["Ga", 0.3333, 0.6667, 0.3702], ["Ga", 0.3333, 0.1667, 0.3702], ["Ga", 0.5, 0.5, 0.3702], ["Ga", 0.6667, 0.8333, 0.3702], ["Ga", 0.5, 0.0, 0.3702], ["Ga", 0.6667, 0.3333, 0.3702], ["Ga", 0.8333, 0.6667, 0.3702], ["Ga", 0.8333, 0.1667, 0.3702], ["N", 0.1667, 0.6667, 0.3568], ["N", 0.3333, 1.0, 0.3568], ["N", 0.1667, 0.1667, 0.3568], ["N", 0.3333, 0.5, 0.3568], ["N", 0.5, 0.8333, 0.3568], ["N", 0.5, 0.3333, 0.3568], ["N", 0.6667, 0.6667, 0.3568], ["N", 0.8333, 1.0, 0.3568], ["N", 0.6667, 0.1667, 0.3568], ["N", 0.8333, 0.5, 0.3568], ["N", 0.0, 0.8333, 0.3568], ["N", 1.0, 0.3333, 0.3568], ["H", 0.3333, 1.0, 0.3355], ["H", 0.1667, 0.1667, 0.3355], ["H", 0.3333, 0.5, 0.3355], ["H", 0.5, 0.8333, 0.3355], ["H", 0.6667, 0.6667, 0.3355], ["H", 0.6667, 0.1667, 0.3355], ["H", 0.8333, 0.5, 0.3355], ["H", 0.0, 0.8333, 0.3355], ["H", 1.0, 0.3333, 0.3355], ["Ga", 0.0048, 0.503, 0.9977], ["Ga", 0.1657, 0.8293, 0.9986], ["Ga", 0.002, 0.9982, 0.9993], ["Ga", 0.1704, 0.3346, 0.0069], ["Ga", 0.3411, 0.672, 0.9975], ["Ga", 0.3346, 0.1698, 0.0032], ["Ga", 0.4996, 0.4987, 0.9997], ["Ga", 0.667, 0.8372, 0.9988], ["Ga", 0.5, 0.0132, 0.9972], ["Ga", 0.6828, 0.3525, 0.0028], ["Ga", 0.8223, 0.6483, 0.0023], ["Ga", 0.8369, 0.1683, 0.9975], ["N", 0.1723, 0.6666, 0.0122], ["N", 0.3304, 0.9986, 0.0135], ["N", 0.1641, 0.1653, 0.0151], ["N", 0.336, 0.5035, 0.0139], ["N", 0.503, 0.8428, 0.012], ["N", 0.5053, 0.3365, 0.0146], ["N", 0.665, 0.6686, 0.0129], ["N", 0.8364, 0.0016, 0.0125], ["N", 0.6734, 0.1761, 0.0123], ["N", 0.8508, 0.5046, 0.0175], ["N", 0.9942, 0.8254, 0.0121], ["N", 0.0023, 0.3349, 0.0123], ["Ga", 0.1672, 0.6663, 0.0532], ["Ga", 0.3334, 0.9985, 0.0541], ["Ga", 0.1657, 0.165, 0.0557], ["Ga", 0.3353, 0.5028, 0.0549], ["Ga", 0.5001, 0.8351, 0.0531], ["Ga", 0.501, 0.3341, 0.0549], ["Ga", 0.6665, 0.6677, 0.0542], ["Ga", 0.8335, 0.0002, 0.0535], ["Ga", 0.6671, 0.1671, 0.0535], ["Ga", 0.8359, 0.5007, 0.0565], ["Ga", 0.9997, 0.832, 0.0536], ["Ga", 0.9978, 0.3337, 0.0542], ["N", 0.0, 0.5, 0.0678], ["N", 0.1667, 0.8333, 0.0678], ["N", 0.0, 0.0, 0.0678], ["N", 0.1667, 0.3333, 0.0678], ["N", 0.3333, 0.6667, 0.0678], ["N", 0.3333, 0.1667, 0.0678], ["N", 0.5, 0.5, 0.0678], ["N", 0.6667, 0.8333, 0.0678], ["N", 0.5, 0.0, 0.0678], ["N", 0.6667, 0.3333, 0.0678], ["N", 0.8333, 0.6667, 0.0678], ["N", 0.8333, 0.1667, 0.0678], ["Ga", 0.0, 0.5, 0.1088], ["Ga", 0.1667, 0.8333, 0.1088], ["Ga", 0.0, 0.0, 0.1088], ["Ga", 0.1667, 0.3333, 0.1088], ["Ga", 0.3333, 0.6667, 0.1088], ["Ga", 0.3333, 0.1667, 0.1088], ["Ga", 0.5, 0.5, 0.1088], ["Ga", 0.6667, 0.8333, 0.1088], ["Ga", 0.5, 0.0, 0.1088], ["Ga", 0.6667, 0.3333, 0.1088], ["Ga", 0.8333, 0.6667, 0.1088], ["Ga", 0.8333, 0.1667, 0.1088], ["N", 0.1667, 0.6667, 0.1223], ["N", 0.3333, 1.0, 0.1223], ["N", 0.1667, 0.1667, 0.1223], ["N", 0.3333, 0.5, 0.1223], ["N", 0.5, 0.8333, 0.1223], ["N", 0.5, 0.3333, 0.1223], ["N", 0.6667, 0.6667, 0.1223], ["N", 0.8333, 1.0, 0.1223], ["N", 0.6667, 0.1667, 0.1223], ["N", 0.8333, 0.5, 0.1223], ["N", 0.0, 0.8333, 0.1223], ["N", 1.0, 0.3333, 0.1223], ["Ga", 0.1667, 0.6667, 0.1633], ["Ga", 0.3333, 1.0, 0.1633], ["Ga", 0.1667, 0.1667, 0.1633], ["Ga", 0.3333, 0.5, 0.1633], ["Ga", 0.5, 0.8333, 0.1633], ["Ga", 0.5, 0.3333, 0.1633], ["Ga", 0.6667, 0.6667, 0.1633], ["Ga", 0.8333, 1.0, 0.1633], ["Ga", 0.6667, 0.1667, 0.1633], ["Ga", 0.8333, 0.5, 0.1633], ["Ga", 0.0, 0.8333, 0.1633], ["Ga", 1.0, 0.3333, 0.1633], ["N", 0.0, 0.5, 0.1767], ["N", 0.1667, 0.8333, 0.1767], ["N", 0.0, 0.0, 0.1767], ["N", 0.1667, 0.3333, 0.1767], ["N", 0.3333, 0.6667, 0.1767], ["N", 0.3333, 0.1667, 0.1767], ["N", 0.5, 0.5, 0.1767], ["N", 0.6667, 0.8333, 0.1767], ["N", 0.5, 0.0, 0.1767], ["N", 0.6667, 0.3333, 0.1767], ["N", 0.8333, 0.6667, 0.1767], ["N", 0.8333, 0.1667, 0.1767], ["Ga", 0.0, 0.5, 0.2177], ["Ga", 0.1667, 0.8333, 0.2177], ["Ga", 0.0, 0.0, 0.2177], ["Ga", 0.1667, 0.3333, 0.2177], ["Ga", 0.3333, 0.6667, 0.2177], ["Ga", 0.3333, 0.1667, 0.2177], ["Ga", 0.5, 0.5, 0.2177], ["Ga", 0.6667, 0.8333, 0.2177], ["Ga", 0.5, 0.0, 0.2177], ["Ga", 0.6667, 0.3333, 0.2177], ["Ga", 0.8333, 0.6667, 0.2177], ["Ga", 0.8333, 0.1667, 0.2177], ["N", 0.1667, 0.6667, 0.2311], ["N", 0.3333, 1.0, 0.2311], ["N", 0.1667, 0.1667, 0.2311], ["N", 0.3333, 0.5, 0.2311], ["N", 0.5, 0.8333, 0.2311], ["N", 0.5, 0.3333, 0.2311], ["N", 0.6667, 0.6667, 0.2311], ["N", 0.8333, 1.0, 0.2311], ["N", 0.6667, 0.1667, 0.2311], ["N", 0.8333, 0.5, 0.2311], ["N", 0.0, 0.8333, 0.2311], ["N", 1.0, 0.3333, 0.2311], ["H", 0.3333, 1.0, 0.2525], ["H", 0.1667, 0.1667, 0.2525], ["H", 0.3333, 0.5, 0.2525], ["H", 0.5, 0.8333, 0.2525], ["H", 0.6667, 0.6667, 0.2525], ["H", 0.6667, 0.1667, 0.2525], ["H", 0.8333, 0.5, 0.2525], ["H", 0.0, 0.8333, 0.2525], ["H", 1.0, 0.3333, 0.2525], ["Mg", 0.3527, 0.9663, 0.8209], ["La", 0.6273, 0.8929, 0.7018], ["O", 0.8921, 0.7045, 0.6244], ["O", 0.6029, 0.3035, 0.8591], ["O", 0.7304, 0.0289, 0.9082], ["O", 0.3969, 0.5252, 0.7866], ["O", 0.3034, 0.833, 0.8941], ["O", 0.4857, 0.4809, 0.63], ["Mg", 0.1842, 0.7464, 0.6998], ["O", 0.2109, 0.2292, 0.7804], ["O", 0.6269, 0.6938, 0.7211], ["La", 0.7544, 0.537, 0.8803], ["O", 0.8343, 0.9264, 0.6819], ["La", 0.2098, 0.9578, 0.7596], ["O", 0.2539, 0.3567, 0.8515], ["O", 0.468, 0.419, 0.9044], ["La", 0.2104, 0.1586, 0.8254], ["O", 0.8706, 0.7746, 0.8593], ["O", 0.8972, 0.5252, 0.8423], ["Mg", 0.648, 0.0098, 0.946], ["O", 0.9848, 0.6432, 0.9048], ["Mg", 0.2109, 0.0128, 0.9482], ["La", 0.8153, 0.9652, 0.8577], ["Mg", 0.5765, 0.9217, 0.8158], ["O", 0.324, 0.6722, 0.8399], ["O", 0.0347, 0.5463, 0.6904], ["O", 0.7586, 0.6743, 0.9248], ["La", 0.158, 0.9057, 0.6366], ["O", 0.4163, 0.1348, 0.7963], ["O", 0.6344, 0.3483, 0.6851], ["La", 0.4729, 0.1023, 0.8845], ["O", 0.2797, 0.0858, 0.9106], ["O", 0.0653, 0.0307, 0.7337], ["O", 0.7219, 0.4861, 0.9725], ["O", 0.1309, 0.4256, 0.9049], ["O", 0.9774, 0.0149, 0.8196], ["O", 0.7376, 0.0983, 0.8016], ["O", 0.0119, 0.0418, 0.8894], ["Mg", 0.8551, 0.5587, 0.9399], ["Mg", 0.1884, 0.4028, 0.7816], ["La", 0.7518, 0.2893, 0.8289], ["O", 0.4173, 0.867, 0.7909], ["O", 0.784, 0.1601, 0.6263], ["Mg", 0.8094, 0.8037, 0.6469], ["O", 0.837, 0.1567, 0.9593], ["La", 0.615, 0.715, 0.7693], ["O", 0.8618, 0.8155, 0.7691], ["O", 0.6947, 0.9531, 0.7482], ["O", 0.1083, 0.8466, 0.6779], ["O", 0.4722, 0.4814, 0.9623], ["La", 0.5746, 0.0704, 0.7637], ["La", 0.227, 0.276, 0.8979], ["O", 0.3528, 0.6645, 0.9595], ["La", 0.5957, 0.1654, 0.6521], ["La", 0.5211, 0.6384, 0.9277], ["O", 0.1544, 0.8228, 0.8063], ["La", 0.0956, 0.4768, 0.8529], ["O", 0.1096, 0.4879, 0.805], ["Mg", 0.317, 0.3114, 0.6405], ["O", 0.7796, 0.6603, 0.6763], ["O", 0.9859, 0.5035, 0.9593], ["La", 0.9272, 0.1306, 0.6555], ["O", 0.5167, 0.9837, 0.8482], ["O", 0.6827, 0.3547, 0.6251], ["La", 0.4897, 0.3569, 0.7768], ["O", 0.3185, 0.6508, 0.6242], ["Mg", 0.2413, 0.6934, 0.8034], ["O", 0.3071, 0.3709, 0.6784], ["Mg", 0.4264, 0.8029, 0.8697], ["O", 0.0392, 0.3038, 0.7506], ["O", 0.0214, 0.5108, 0.6273], ["O", 0.7366, 0.3731, 0.9167], ["Mg", 0.5395, 0.252, 0.7193], ["O", 0.0362, 0.2924, 0.6907], ["La", 0.8555, 0.5238, 0.6554], ["O", 0.4111, 0.0571, 0.731], ["O", 0.7289, 0.1347, 0.6889], ["O", 0.654, 0.803, 0.8191], ["O", 0.3217, 0.1459, 0.6272], ["O", 0.3807, 0.7642, 0.6813], ["La", 0.8839, 0.2808, 0.9153], ["O", 0.1663, 0.8282, 0.9601], ["La", 0.9181, 0.06, 0.7745], ["La", 0.8608, 0.9209, 0.9297], ["O", 0.1467, 0.3096, 0.6273], ["O", 0.4445, 0.3574, 0.7296], ["O", 0.9908, 0.9816, 0.6275], ["O", 0.6538, 0.8293, 0.6304], ["O", 0.1019, 0.7701, 0.7344], ["La", 0.5462, 0.5083, 0.687], ["O", 0.8854, 0.2536, 0.8617], ["O", 0.2818, 0.0306, 0.8527], ["O", 0.6554, 0.5456, 0.8033], ["O", 0.3242, 0.1847, 0.966], ["O", 0.5475, 0.7247, 0.8789], ["La", 0.1842, 0.6617, 0.9308], ["O", 0.0304, 0.0011, 0.9613], ["O", 0.6777, 0.302, 0.7501], ["O", 0.6631, 0.8469, 0.9599], ["La", 0.8987, 0.7222, 0.8124], ["La", 0.1923, 0.2602, 0.7209], ["La", 0.479, 0.5813, 0.8378], ["O", 0.5168, 0.0605, 0.9598], ["La", 0.5247, 0.32, 0.943], ["O", 0.4471, 0.9616, 0.626], ["La", 0.1888, 0.5049, 0.6597], ["La", 0.8988, 0.3425, 0.7185], ["Mg", 0.4658, 0.8063, 0.6416], ["La", 0.9125, 0.8062, 0.7148], ["La", 0.1041, 0.8718, 0.8824]]}, "definitions": "The barrier for holes is the channel's valence edge less the insulator's, and that for electrons is the insulator's conduction edge less the channel's. By our own rule, the glass's valence edge passes over one filled level for every 20 anions, which in oxides usually puts it 0.2 to 0.7 eV under the highest, and with nitrogen can put it further. Its conduction edge passes over up to as many empty levels that are spread over fewer than ten atoms.", "run_times": ["r²SCAN and HSE06 on the channel's crystal (4 atoms): 11 s on 16 vCPUs (Intel Xeon).", "melt, quench and vibrations of the glass with PET-MAD, 6 runs (101 atoms): 1,826 to 1,907 s each on 4 vCPUs (AMD EPYC).", "r²SCAN relaxation of the glass in the DFT code, 6 runs (101 atoms): 114 to 884 s each on 16 vCPUs (AMD EPYC, Intel Xeon).", "levels of the glass in the DFT code, once with HSE06 and twice with dielectric-dependent PBE0, 6 runs (101 atoms): 288 to 979 s each on 16 vCPUs (AMD EPYC, Intel Xeon).", "melt and quench of the insulator on the channel with PET-MAD, 10 runs (278 atoms): 1,126 to 1,823 s each on 16 vCPUs (AMD EPYC, Intel Xeon).", "r²SCAN relaxation of the stack in the DFT code, 10 runs (368 atoms): 486 to 1,541 s each on 16 vCPUs (Intel Xeon)."]}